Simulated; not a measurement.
{"material": "amorphous SiO₂/largely crystalline HfO₂ with an oxide layer of 50% Ho and 50% W", "family": "dipole layers between amorphous silica and largely crystalline hafnia", "design": {"dopant": "W", "codopant": "Ho", "share": 50}, "added_cations_1e14_per_cm2": {"Ho": 3.63, "W": 3.63}, "method": "Learned potentials made this structure. NEP89 quenched the two films, and PET-MAD relaxed them, and then, with every mass set to 25 u, melted the middle of the stack at 5000 K, held it at 3200 K for 4.5 ps, cooled it to 1400 K in 9 ps and then to 100 K, and relaxed it. r²SCAN in our DFT code at 500 eV (PAW, Γ point, dipole correction) then relaxed it for up to 12 steps, towards 0.12 eV/Å. Atoms tagged 0 stayed where the potentials put them, and those tagged 2 moved as one body. The undoped stacks' and crystalline oxides' values were calculated beforehand in our DFT code, with the same PAW files. A threshold shift is the vacuum step of a blank, which is the same stack with a layer of HfO₂, less this stack's. The learned potential is poor for open 4f shells, so it melted Y in place of Ho, and only the DFT relaxation tells the two apart. There Ho is trivalent, with its 4f electrons held in the core, so their levels are left out of the gap.", "check_against_measurements": "This method missed its check: for six elements, differences between mean shifts were 0.32 V off, where 0.25 was allowed and predicting no change gives 0.44. That supports a large change's direction, and not its size. The other quantities are unchecked. No measured shift was compared for Ho. No measured shift was compared for W.", "limits": "There is no silicon channel, gate metal or fixed charge, and the layer was put at the interface by hand. The potentials have no explicit long-range electrostatics. PET-MAD's energies favour large dipoles more than r²SCAN's do, so it probably exaggerates differences between layers. The slab's free faces can set its gap. The melt's height is fixed by an assumed volume for each oxide, which the added thickness mostly repeats.", "note": "This is one small glass. Its step scatters from glass to glass by 0.6 to 1.2 V, depending on the layer, so only the mean of many is a prediction. A state's shares are as our DFT code divides it among the atoms, and another division would give other shares.", "caution": "Some of these results are doubtful; see the notes after them.", "zero_of_the_shifts": "The blank only adds HfO₂ to HfO₂, which should shift nothing, yet its vacuum step lies 0.26 ± 0.05 V from that of the stack with no layer, for an unknown cause. So the zero of these shifts is unsure by about that much, and those from the blank were mostly more negative than the measured ones. This layer's mean shift is negative from the blank and positive from the stack with no layer, so the calculation doesn't show which way it moves a threshold.", "threshold_shift_of_all_cells_V": {"mean": -0.226, "standard_error": 0.082, "cells": 126, "mean_from_the_stack_with_no_layer": 0.037}, "r2SCAN": {"vacuum_step_hafnia_less_silica_eV": -1.141, "slab_gap_eV": 3.011, "highest_filled_state_shares": {"O": 0.92, "Si": 0.01, "Hf": 0.0, "W": 0.0, "Ho": 0.07}, "lowest_empty_state_shares": {"O": 0.42, "Si": 0.0, "Hf": 0.03, "W": 0.53, "Ho": 0.02}, "threshold_shift_V": -0.352, "largest_force_left_eV_per_angstrom": 1.845, "dopants": {"Ho": {"effective_coordination_number": 4.81, "oxygen_bond_angstrom": 2.225, "share_of_its_oxygens_on_Si": 0.18, "share_of_its_oxygens_on_Hf": 0.45}, "W": {"effective_coordination_number": 3.99, "oxygen_bond_angstrom": 1.789, "share_of_its_oxygens_on_Si": 0.06, "share_of_its_oxygens_on_Hf": 0.5}}, "Si_O_Si_bridges": 46, "oxygens_on_one_Si": 4, "O_O_bonds": 0}, "HSE06_on_that_structure": {"vacuum_step_hafnia_less_silica_eV": -1.233, "slab_gap_eV": 4.037}, "structure_from_the_learned_potentials": {"cell_angstrom": [10.5, 10.5, 30.0], "elements": "O Si Si O O Si Si O O Si O O Si O O O O O Si O O O O O O O O O Si O O Si O O O Si Si O O O Si O O O Si O O Si O O Si Si Si O Si O O O O Si O O Si Si Si O Si Si O O O O Hf Hf O Hf Hf O O O Hf Hf O O O O O O O O O O Hf O O O Hf Hf Hf O O O O O O Hf O Hf O O O O O O O O O Hf Hf Hf O O O Hf O O O Hf O O Hf Hf Hf O O Hf O O Hf O O Hf O Hf W O O O Ho Ho O Ho O O O O W O O W O O W O Ho O O O O O", "tags": "10001011111010010011000010101010111011110000100001011100011010100010011012111211221212221212222112122111222112121122222121111112121121222211112211111111111111111111111111", "positions_angstrom": [[10.159, 0.314, 9.728], [2.773, 7.508, 6.113], [5.548, 6.995, 6.917], [3.584, 1.217, 7.858], [2.398, 0.987, 10.23], [3.217, 6.475, 8.624], [9.778, 5.36, 10.643], [2.93, 4.372, 13.546], [4.841, 0.364, 9.997], [6.1, 8.456, 13.092], [8.311, 2.502, 9.162], [2.497, 7.604, 7.713], [2.112, 0.843, 11.836], [8.548, 8.969, 5.955], [0.393, 4.509, 6.692], [9.713, 9.867, 12.008], [6.854, 7.806, 7.429], [10.115, 5.268, 9.055], [3.738, 1.4, 9.456], [1.843, 9.74, 12.194], [9.142, 8.653, 8.526], [6.147, 5.694, 6.156], [2.276, 0.732, 5.726], [8.913, 0.657, 7.492], [0.534, 5.117, 11.571], [10.33, 0.14, 5.348], [0.626, 1.572, 11.944], [8.212, 4.478, 7.399], [9.852, 0.792, 11.266], [4.796, 1.503, 5.576], [8.635, 4.274, 11.047], [2.027, 4.667, 6.646], [3.364, 6.861, 10.208], [8.549, 1.701, 11.59], [4.038, 2.988, 9.813], [0.05, 9.358, 8.946], [5.364, 3.922, 9.662], [3.248, 1.471, 12.733], [5.687, 8.279, 10.025], [0.024, 7.705, 12.755], [6.69, 4.342, 6.856], [7.545, 0.778, 5.232], [4.416, 7.71, 5.961], [2.776, 3.269, 6.236], [6.003, 9.845, 10.451], [5.593, 3.934, 7.999], [2.401, 5.958, 5.678], [9.656, 5.201, 7.507], [9.346, 6.672, 6.896], [6.051, 9.777, 12.087], [8.824, 0.057, 5.96], [4.949, 6.959, 10.722], [8.962, 7.194, 12.568], [0.7, 8.5, 10.175], [1.202, 10.078, 6.053], [2.55, 5.073, 8.134], [4.798, 6.534, 8.278], [8.94, 6.738, 11.011], [5.428, 5.379, 10.417], [6.364, 1.635, 5.989], [6.346, 3.046, 10.676], [6.475, 1.238, 7.571], [7.961, 2.902, 10.691], [3.366, 1.736, 6.343], [7.773, 1.135, 8.555], [0.888, 9.844, 7.644], [0.52, 8.903, 11.775], [8.456, 7.984, 7.221], [6.737, 3.186, 5.744], [5.212, 7.266, 12.31], [7.31, 0.022, 9.695], [1.851, 8.677, 5.46], [3.01, 0.512, 19.319], [4.636, 2.197, 24.342], [8.172, 9.824, 19.134], [8.119, 3.2, 20.648], [1.158, 8.59, 20.661], [2.885, 1.048, 24.766], [2.601, 2.059, 20.507], [4.642, 9.705, 18.954], [2.883, 10.114, 23.239], [6.388, 10.113, 23.237], [8.057, 1.825, 18.987], [4.636, 3.45, 22.76], [4.923, 4.517, 19.166], [6.388, 8.74, 24.707], [9.886, 8.739, 24.718], [8.147, 8.702, 22.756], [1.068, 4.854, 19.348], [2.884, 6.301, 24.768], [6.344, 9.828, 21.02], [4.636, 0.725, 22.951], [9.883, 4.859, 23.243], [8.135, 5.978, 22.948], [6.387, 1.048, 24.765], [3.015, 9.866, 21.073], [8.214, 8.418, 20.572], [4.635, 7.447, 24.339], [4.647, 3.188, 20.63], [1.128, 8.701, 22.756], [8.138, 3.452, 22.758], [9.865, 9.841, 21.113], [6.379, 7.301, 20.922], [6.415, 2.046, 20.926], [1.135, 0.728, 22.95], [2.882, 4.861, 23.246], [4.634, 5.975, 22.952], [1.1, 3.427, 20.698], [6.412, 4.581, 21.161], [6.387, 3.489, 24.713], [4.211, 2.654, 15.622], [8.138, 0.728, 22.947], [9.464, 3.733, 14.743], [8.025, 4.542, 19.159], [1.135, 3.45, 22.763], [2.882, 8.74, 24.707], [6.386, 6.3, 24.766], [8.138, 2.195, 24.341], [6.386, 4.862, 23.242], [6.454, 5.859, 19.494], [4.637, 8.7, 22.756], [6.217, 0.34, 17.114], [2.827, 7.426, 20.386], [9.794, 0.645, 19.374], [5.016, 7.174, 18.668], [9.961, 2.086, 20.761], [9.763, 4.625, 21.075], [8.137, 7.447, 24.338], [7.354, 5.952, 15.903], [9.881, 3.487, 24.717], [9.842, 2.997, 16.679], [6.42, 0.624, 19.42], [1.132, 7.448, 24.34], [2.964, 4.51, 21.117], [9.882, 6.296, 24.768], [9.886, 10.109, 23.241], [9.886, 1.044, 24.768], [1.133, 5.976, 22.952], [4.669, 8.41, 20.544], [8.832, 1.018, 16.014], [2.803, 0.765, 17.224], [9.735, 5.731, 19.101], [2.886, 3.49, 24.718], [1.135, 2.194, 24.345], [7.128, 1.488, 15.982], [6.519, 4.228, 13.799], [0.229, 1.926, 18.116], [8.887, 5.871, 13.544], [3.078, 5.65, 19.059], [0.905, 4.713, 13.616], [7.492, 3.266, 16.298], [4.474, 3.079, 13.4], [9.882, 4.793, 17.312], [7.696, 8.05, 13.018], [1.219, 2.895, 15.682], [6.471, 1.392, 14.394], [1.833, 7.102, 16.443], [0.836, 7.186, 17.939], [2.92, 8.541, 16.305], [2.741, 2.442, 16.588], [5.652, 8.638, 14.639], [3.007, 5.848, 16.789], [7.892, 4.809, 14.729], [1.131, 10.028, 19.217], [5.065, 8.713, 16.753], [10.095, 7.364, 20.473], [8.083, 7.059, 19.014], [2.828, 3.455, 17.982], [4.702, 1.719, 19.166], [0.966, 6.566, 15.004]]}, "structure_after_r2SCAN": {"cell_angstrom": [10.5, 10.5, 30.0], "elements": "O Si Si O O Si Si O O Si O O Si O O O O O Si O O O O O O O O O Si O O Si O O O Si Si O O O Si O O O Si O O Si O O Si Si Si O Si O O O O Si O O Si Si Si O Si Si O O O O Hf Hf O Hf Hf O O O Hf Hf O O O O O O O O O O Hf O O O Hf Hf Hf O O O O O O Hf O Hf O O O O O O O O O Hf Hf Hf O O O Hf O O O Hf O O Hf Hf Hf O O Hf O O Hf O O Hf O Hf W O O O Ho Ho O Ho O O O O W O O W O O W O Ho O O O O O", "tags": "10001011111010010011000010101010111011110000100001011100011010100010011012111211221212221212222112122111222112121122222121111112121121222211112211111111111111111111111111", "positions_angstrom": [[10.202, 0.324, 9.727], [2.773, 7.508, 6.113], [5.548, 6.995, 6.917], [3.584, 1.217, 7.858], [2.433, 0.911, 10.169], [3.217, 6.475, 8.624], [9.908, 5.22, 10.654], [3.653, 4.24, 12.988], [4.896, 0.355, 9.955], [6.308, 8.368, 12.894], [8.253, 2.518, 9.164], [2.497, 7.604, 7.713], [2.223, 0.734, 11.771], [8.548, 8.969, 5.955], [0.393, 4.509, 6.692], [9.845, 9.882, 12.036], [6.854, 7.806, 7.429], [10.115, 5.268, 9.055], [3.774, 1.372, 9.434], [1.956, 9.666, 12.143], [9.142, 8.653, 8.526], [6.147, 5.694, 6.156], [2.276, 0.732, 5.726], [8.913, 0.657, 7.492], [0.681, 4.806, 11.461], [10.33, 0.14, 5.348], [0.763, 1.56, 11.936], [8.212, 4.478, 7.399], [9.946, 0.785, 11.269], [4.796, 1.503, 5.576], [8.653, 4.253, 11.043], [2.027, 4.667, 6.646], [3.4, 6.819, 10.211], [8.647, 1.694, 11.566], [4.076, 2.949, 9.82], [0.05, 9.358, 8.946], [5.4, 3.876, 9.661], [3.357, 1.399, 12.608], [5.69, 8.26, 9.907], [0.167, 7.706, 12.827], [6.69, 4.342, 6.856], [7.545, 0.778, 5.232], [4.416, 7.71, 5.961], [2.776, 3.269, 6.236], [6.044, 9.8, 10.35], [5.593, 3.934, 7.999], [2.401, 5.958, 5.678], [9.656, 5.201, 7.507], [9.346, 6.672, 6.896], [6.155, 9.706, 11.959], [8.824, 0.057, 5.96], [5.015, 6.911, 10.631], [9.161, 7.088, 12.642], [0.707, 8.489, 10.166], [1.202, 10.078, 6.053], [2.55, 5.073, 8.134], [4.798, 6.534, 8.278], [9.197, 6.623, 11.096], [5.514, 5.346, 10.323], [6.364, 1.635, 5.989], [6.342, 2.996, 10.791], [6.475, 1.238, 7.571], [7.98, 2.883, 10.71], [3.366, 1.736, 6.343], [7.773, 1.135, 8.555], [0.888, 9.844, 7.644], [0.598, 8.86, 11.78], [8.456, 7.984, 7.221], [6.737, 3.186, 5.744], [5.394, 7.185, 12.185], [7.359, -0.017, 9.645], [1.851, 8.677, 5.46], [3.864, 0.037, 18.802], [5.524, 1.645, 23.673], [9.049, 9.309, 18.469], [9.027, 2.678, 19.962], [2.009, 8.027, 20.014], [3.773, 0.496, 24.097], [3.425, 1.508, 20.015], [5.48, 9.232, 18.435], [3.771, 9.562, 22.569], [7.276, 9.561, 22.568], [9.025, 1.321, 18.192], [5.523, 2.898, 22.091], [5.779, 3.98, 18.422], [7.276, 8.188, 24.038], [10.774, 8.187, 24.049], [9.034, 8.15, 22.086], [1.946, 4.438, 18.742], [3.771, 5.749, 24.098], [7.246, 9.263, 20.357], [5.524, 0.173, 22.282], [10.771, 4.307, 22.574], [9.023, 5.426, 22.278], [7.274, 0.496, 24.096], [3.847, 9.301, 20.458], [9.032, 7.885, 19.898], [5.523, 6.895, 23.67], [5.596, 2.718, 19.975], [2.015, 8.149, 22.086], [9.026, 2.9, 22.089], [10.737, 9.336, 20.437], [7.208, 6.733, 20.114], [7.392, 1.497, 20.228], [2.022, 0.176, 22.28], [3.77, 4.309, 22.576], [5.522, 5.423, 22.283], [2.032, 2.962, 20.046], [7.26, 4.027, 20.464], [7.275, 2.937, 24.044], [4.445, 2.186, 15.129], [9.025, 0.176, 22.277], [9.801, 3.45, 14.316], [8.86, 4.041, 18.548], [2.022, 2.898, 22.094], [3.769, 8.188, 24.037], [7.273, 5.748, 24.096], [9.025, 1.643, 23.671], [7.273, 4.31, 22.573], [7.289, 5.362, 18.568], [5.524, 8.148, 22.086], [6.921, -0.125, 16.588], [3.641, 6.876, 19.678], [10.705, 0.049, 18.665], [5.678, 6.708, 17.955], [10.929, 1.603, 19.913], [10.652, 4.086, 20.435], [9.025, 6.895, 23.669], [7.798, 5.318, 16.121], [10.769, 2.935, 24.047], [10.373, 2.366, 16.106], [7.301, 0.092, 18.765], [2.02, 6.896, 23.67], [3.894, 4.006, 20.422], [10.77, 5.744, 24.098], [10.774, 9.557, 22.571], [10.773, 0.492, 24.098], [2.021, 5.424, 22.282], [5.5, 7.833, 19.893], [9.386, 0.543, 15.112], [3.659, 0.012, 16.643], [10.588, 5.234, 18.49], [3.773, 2.938, 24.049], [2.022, 1.642, 23.676], [7.686, 1.014, 15.377], [6.93, 3.976, 13.764], [1.161, 1.093, 17.135], [8.979, 5.879, 13.71], [3.964, 5.111, 18.336], [1.606, 3.81, 13.122], [8.027, 2.723, 15.92], [5.004, 2.749, 13.025], [10.627, 4.096, 16.813], [7.901, 8.021, 12.854], [1.705, 2.404, 15.038], [6.8, 1.088, 13.893], [2.269, 6.322, 15.744], [1.281, 6.568, 17.225], [3.18, 7.844, 15.538], [3.094, 1.718, 16.145], [5.915, 8.58, 14.417], [3.505, 5.136, 16.154], [8.321, 4.511, 14.678], [2.027, 9.452, 18.576], [5.153, 8.59, 16.302], [10.913, 6.836, 19.904], [8.972, 6.566, 18.327], [3.409, 2.653, 17.58], [5.563, 1.196, 18.62], [1.353, 5.731, 14.362]]}, "notes_on_the_results": {"known_limit": "Where our DFT code holds a lanthanide's 4f shell in the core, it uses pslibrary's PAW files with an added f projector. That projector was set by agreement with VASP, so a repeat in VASP isn't wholly independent. "}, "run_times": ["melt and quench of 2 cells with the learned potential PET-MAD, 64 runs (170 atoms): 2,266 to 6,085 s each on 4 vCPUs (AMD EPYC, Intel Xeon).", "r²SCAN relaxation in our DFT code, 127 runs (170 atoms): 151 to 2,371 s each on 16 vCPUs (AMD EPYC, Intel Xeon).", "HSE06 single point in our DFT code, 4 runs (170 atoms): 523 to 592 s each on 16 vCPUs (AMD EPYC)."]}